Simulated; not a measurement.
{"formula": "Sr6TeSe3S2", "space_group": "C2/m", "property": "refractive index and optical absorption", "method": {"name": "r²SCAN+rVV10 by independent particles, moved to HSE06's gap, without excitons, local fields, phonons or spin–orbit coupling", "program": "dft", "known_error": "In our tests on 54 crystals with direct gaps over 1.2 eV, it missed the refractive index measured below the gap by 3% on average, while Abbe numbers were about a quarter too high, and absorption near the edge was often only half the measured."}, "notes": ["If p, d or f levels of Te form a band edge, spin–orbit coupling mixes them, which can brighten a weak or forbidden transition, though not one that parity forbids, and can shrink the spread between polarisations.", "The onsets share the error of HSE06's gap. In our tests on 150 semiconductors to which it gave 1 to 4 eV, HSE06 missed the measured gap by 0.3 eV on average, and was up to about 1 eV too narrow in ionic ones.", "Coordinates of k are in the reciprocal axes of the conventional cell.", "The remaining notes are on the crystal's structure and ground state.", "The gap in r²SCAN+rVV10 is typically 20 to 30% too narrow, by our tests.", "With spin–orbit coupling a gap in r²SCAN+rVV10 is usually too narrow, so it needn't be nearer the real one than the gap without."], "caution": "Some of these results are doubtful; see the notes after them.", "values": {"refractive_index_at_long_wavelengths": 2.18, "electronic_permittivity": 4.76, "refractive_index_at_589_nm": 2.29, "birefringence_at_long_wavelengths": 0.004, "birefringence_at_589_nm": 0.009, "abbe_number": 13, "onset_of_direct_absorption_at_1_per_μm_eV": 3.44, "onset_above_band_gap_eV": 0.66, "onset_of_direct_absorption_at_10_per_μm_eV": 3.68, "direct_absorption_at_589_nm_per_μm": 0, "efficiency_of_an_ideal_solar_cell_0.5_μm_thick_by_direct_absorption_percent": 3.2}, "structure": {"cell": {"a": 19.232, "b": 4.412, "c": 8.846, "beta": 103.22}, "sites": [["Sr", "4i", 0.1696, 0, 0.5786], ["Sr", "4i", 0.1718, 0, 0.0929], ["Sr", "4i", 0.4969, 0, 0.736], ["Te", "2a", 0, 0, 0], ["Se", "2c", 0, 0, 0.5], ["Se", "4i", 0.3346, 0, 0.1693], ["S", "4i", 0.3317, 0, 0.663]], "relaxed_in": "r²SCAN+rVV10", "starting_structure": "a calculated one from the Alexandria database"}, "ground_state": {"method": "r²SCAN+rVV10", "program": "dft", "energy_above_hull_meV_per_atom": 30, "magnetic_order": "none"}, "notes_on_the_results": {"notes": ["Every transition is moved up by 0.45 eV, which makes the least direct gap 2.88 eV, as in HSE06. The band gap in HSE06 is 2.77 eV, and without phonons nothing is absorbed between the two.", "The transition across r²SCAN+rVV10's least direct gap, at the zone-boundary point k = (1, 0, 0), is weak: its Kane energy 2|p|²/m is 0.39 eV, as a mean over polarisations. The first transition at that point whose mean Kane energy is 1 eV or more lies 0.66 eV higher.", "Direct absorption that is under 1 per μm, but can still matter in a thick piece, begins at the least direct gap of 2.88 eV.", "Some polarisation reaches 1 per μm at 2.93 eV, and at 3.57 eV all of them do, a spread of 0.64 eV. The first polarisation lies along b and the last at 47° from a, 90° apart. In between, the strongest absorption falls back to 1.6 per μm, at 3.24 eV.", "Up to 10 eV, the mean ε₂, smoothed, has peaks of 7.0 at 6.7 eV and 7.0 at 7.5 eV.", "Sunlight (AM1.5G) offers 3.3 mA/cm² above the band gap of 2.77 eV, of which a film 500 nm thick on a mirror, with no reflection at its front, absorbs 1.4 by direct transitions. With only the radiative loss of a perfect absorber with that gap, a film's efficiency would be 3.2%.", "Spin–orbit coupling, which is left out, narrows the least direct gap by 0.15 eV, and may move the onsets by as much. The Abbe number would be lower, with the edge so near to blue light."]}, "run_times": {"this_property": ["HSE06 single point with band energies (12 atoms, 30 k-points, bands at 4 k-points): 35 s on 16 vCPUs (AMD EPYC).", "r²SCAN+rVV10 single point with independent-particle optics, 2 runs (12 atoms, 60 k-points): 55 s (1 k-point for the optics, 54 empty bands) and 24 min (95 empty bands) on 4 vCPUs (AMD EPYC).", "Together these used 1.8 vCPU-hours."]}}